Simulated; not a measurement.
{"formula": "MgMnV4O12", "space_group": "C2", "property": "magnetic ground state among collinear orders", "method": {"name": "r²SCAN+U (U = 1.7 eV on Mn and 1 eV on V)", "program": "dft", "known_error": "On oxides and halides with a U in our tests, it told rightly whether a magnet has a net moment or is an antiferromagnet in 158 of 184, missed measured ordered moments by 0.3 μB on average, and gave an order to 10 of 11 that really have none. Its competing phases and elements may have used any of our builds. Put on one zero, their energies agreed within 0.13 meV per atom in nine of ten, but about one magnetic run in fifty ended in another state."}, "notes": ["The moments are spins alone, and a site's is that within a sphere whose radius is about 0.4 of its atom's shortest bond.", "A label such as V2 counts that element's sites, in the structure's order.", "In our tests on oxides of divalent Mn or Ni, the gap in r²SCAN with a U was mostly too narrow, by up to 1.8 eV."], "caution": "Some of these results are doubtful; see the notes after them.", "structure": {"cell": {"a": 10.07, "b": 9.054, "c": 5.814, "beta": 110.85}, "sites": [["Mg", "2a", 0, 0, 0], ["Mn", "2b", 0, 0.8253, 0.5], ["V", "4c", 0.2017, 0.3229, 0.9932], ["V", "4c", 0.2032, 0.5014, 0.4971], ["O", "4c", 0.1182, 0.9897, 0.383], ["O", "4c", 0.1196, 0.835, 0.8957], ["O", "4c", 0.1366, 0.407, 0.6996], ["O", "4c", 0.1413, 0.4191, 0.202], ["O", "4c", 0.1466, 0.1511, 0.9734], ["O", "4c", 0.1503, 0.6743, 0.4736]], "relaxed_in": "r²SCAN+U (U = 1.7 eV on Mn and 1 eV on V)", "starting_structure": "a calculated one from the Materials Project"}, "values": {"magnetic_order": "ferromagnetic", "kind_of_order_is_decided_in_this_method": false, "net_moment_μB_per_formula_unit": 5.0, "magnetisation_T": 0.24, "site_moments_μB": {"Mn": 4.1, "V2": 0.09, "V1": 0.05}, "list_of_orders": [{"order": "parallel spins", "energy_meV_per_magnetic_atom": 0}, {"order": "spins opposed in all of the Mn–Mn pairs at 5.81 Å and none at 6.77 Å", "energy_meV_per_magnetic_atom": 0.1}, {"order": "spins opposed in all of the Mn–Mn pairs at 5.81 Å and half at 6.77 Å", "energy_meV_per_magnetic_atom": 1.4}, {"order": "spins opposed in half of the Mn–Mn pairs at 5.81 Å and half at 6.77 Å", "energy_meV_per_magnetic_atom": 1.6}]}, "ground_state": {"method": "r²SCAN+U", "program": "dft", "energy_above_hull_meV_per_atom": 0}, "notes_on_the_results": {"notes": ["By their coarse meshes of k-points, the list's energies can be several meV off.", "The crystal's relaxation began in space group P1 with 18 atoms in the primitive cell, and ended within 0.03 Å of the higher symmetry of space group C2.", "The magnetic order is undecided, since the lowest states are too close to rank with confidence. One of them has opposed spins and no net moment, and the values are for another.", "This is the lowest state found from seven collinear starts. The list's distances and energies, per Mn, are from rougher runs with fewer k-points, on the structure relaxed from parallel spins. With the two compared states relaxed and with the full k-points, the best other state lies 0.1 meV per Mn higher. The gap depends on the order: in r²SCAN+U and on the same k-points, another state, with opposed spins and no net moment, has a gap that is 0.06 eV wider. The list leaves out further states, from +1.7 up."]}}